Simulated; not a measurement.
{"formula": "La2NiPt3Si4", "space_group": "P-4m2", "property": "optical response and colour of a metal", "method": {"name": "r²SCAN", "program": "dft", "known_error": "In our tests on 21 metals, its reflectance near 633 nm missed the measured one by 4 percentage points in the median, but by 19 to 28 in copper, TiN and AuAl₂, and in an earlier test by 38 in VN."}, "notes": ["The spectrum is that of independent particles, without local fields or spin–orbit coupling. The free electrons' damping isn't calculated, but taken as 0.1 eV. The transitions between bands are smeared by 0.1 eV, and their lifetimes, which would smooth peaks and dips, are left out.", "A reflectance is a flat surface's at normal incidence, and the colour is that of its mirror reflection in daylight. They and ε are means over polarisations. The film is free-standing and has that mean ε, and the sunlight is AM1.5G. The sphere is far smaller than the wavelength, and a value for a range is a mean over photon energy.", "r²SCAN misplaces the f levels of La, so the transitions from or to them are unreliable.", "The lowest plasmon is taken as the first energy at which ε₁ rises through zero with an ε₂ under 2, or under 5 if that zero is sharp. The strongest peak of energy loss can lie far higher. Over 8 eV ε₁ often grazes zero, so the plasmon can be many eV wide, and another zero could have counted. Its energy hasn't been tested against measurement."], "structure": {"cell": {"a": 4.258, "c": 9.852}, "sites": [["La", "2g", 0, 0.5, 0.2507], ["Ni", "1a", 0, 0, 0], ["Pt", "1b", 0.5, 0.5, 0], ["Pt", "2g", 0, 0.5, 0.6227], ["Si", "1c", 0.5, 0.5, 0.5], ["Si", "1d", 0, 0, 0.5], ["Si", "2g", 0, 0.5, 0.8775]], "relaxed_in": "r²SCAN", "starting_structure": "a calculated one from the Alexandria database"}, "values": {"unscreened_plasma_energy_of_free_electrons_eV": 4.31, "least_unscreened_plasma_energy_over_polarisations_eV": 2.41, "polarisation_of_plasmon_and_onset": "across c", "lowest_plasmon_eV": 15.86, "interband_onset_eV": null, "reflectance_percent": {"450 nm": 40, "550 nm": 43, "633 nm": 47, "650 nm": 47}, "permittivity_at_633_nm": {"ε1": 0.36, "ε2": 12}, "interband_ε2": {"0.5 eV": 58, "0.75 eV": 39, "1 eV": 32, "1.25 eV": 19, "1.5 eV": 15, "2 eV": 12, "3 eV": 11, "5 eV": 8.9}, "colour_CIELAB": {"L*": 72, "a*": 2, "b*": 3, "C*": 4}, "sunlight_absorbed_by_an_opaque_piece_percent": 44, "daylight_through_a_10_nm_film_percent": 36, "width_of_hyperbolic_range_eV": 0.0, "absorption_of_a_small_sphere_in_water_um2_per_um3": {"400 to 700 nm": 19, "700 to 1350 nm": 7.7}, "mean_interband_ε2_from_800_to_2500_nm": 31}, "ground_state": {"method": "r²SCAN", "program": "dft", "energy_above_hull_meV_per_atom": 0, "magnetic_order": "none"}, "notes_on_the_results": {"notes": ["The free electrons' plasma energy is 4.31 eV (5.0 across c and 2.4 along c). The plasmon is given for light polarised across c, where the crystal conducts best. That polarisation's ε₁ first rises through zero at 1.74 eV, but with an ε₂ of 12 that is too damped to count as a plasmon. The lowest zero that is sharp, or has little loss, is the plasmon at 15.86 eV.", "Up to 8 eV, the mean ε₂ of the transitions between bands has a local peak of 10 at 4.4 eV. For light polarised across c, the ε₂ of the transitions between bands is already over 1 at 0.3 eV, the lowest energy that is looked at, so no onset is given. A clear window, in which it stays under 1 just above the plasmon, is looked for only where the plasmon lies under 5 eV.", "At 633 nm, by axis, ε is 2.0 + 14i across c and −2.9 + 9.1i along c. Depending on the polarisation, it reflects 46% across c and 49% along c, a contrast of 3 points.", "Between 0.5 and 5 eV, a small sphere of it in water absorbs with its most prominent peak at 3.48 eV, where its cross-section for each volume is 33 μm² per μm³ and ε is 0.57 + 7.7i for the polarisation that absorbs most. By 5 eV that cross-section has risen further, to 49. The sphere's plasmon needs ε₁ near −3.5 and a small ε₂.", "From 5.70 eV to 7.17 eV, ε₁ is negative for one polarisation and positive for another, and that is the widest of several such stretches. But to count as hyperbolic it has to be larger in size than ε₂ in both, and no such range is 0.05 eV wide. Within that stretch it comes nearest at 6.80 eV, where ε is 1.0 + 8.3i across c and −0.80 + 6.6i along c."]}, "run_times": {"this_property": ["r²SCAN single point with independent-particle optics (10 atoms, 300 k-points, 97 empty bands, k·p interpolation between the k-points): 39 min on 4 vCPUs (AMD EPYC)."]}}